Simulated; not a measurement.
{"material": "amorphous Hf₄₆Al₂₉Ta₂₅ oxide", "family": "amorphous high-κ oxides", "design": {"base": "Hf", "second": "Al", "second_percent": 29, "third": "Ta", "third_percent": 25, "fourth": null, "fourth_percent": 0, "nitrogen": 0}, "nominal_atomic_percent": {"Al": 9.73, "Hf": 15.44, "O": 66.44, "Ta": 8.39}, "method": "One cell of this glass, which learned potentials quenched from the melt and DFT then relaxed. One cell's values scatter about the glass's. Springs kept the hot anions from pairing. So fast a quench leaves more disorder than a real glass has, and the composition may really crystallise or unmix. VASP then calculated the cells in r²SCAN+rVV10 at one k-point, without spin. A learned potential proposes how the ions follow a strain or a field, and directions in which it slides are pinned. That can leave one cell's modulus a fifth too high. The moduli are Voigt's averages, an upper bound. Neighbours are counted within 1.32 times the cation's usual distance to its three nearest anions, and their means are over the cations. The mean bond length averages each kind of bond's median. The formation energy is from the elements' crystals and molecules, with no correction. The electrons' responses are plain r²SCAN's. The spectrum is of independent electrons on a finer mesh, with the empty bands raised by HSE06's shift. Tauc's line is fitted where α is 30,000 to 200,000 per cm, and no gap is given where it ends well below the cells' lowest transitions. The index is at 633 nm, from ε∞ in a finite field, with that spectrum's dispersion.", "check_against_measurements": {"summary": "Against measurements on dense films and bulk glasses of oxides and oxynitrides, this method's mean error, and its root-mean-square error in a change, were: density 1% low and 5% (45 cases); Young's modulus 18% low and 21% (29 cases); index 1% high and 3% (34 cases); dielectric constant κ 3% low and 37% (76 cases); Tauc gap 13% low and 23% (31 cases, and 1 with no value). Over amorphous materials of all sorts, they were 1% high and 2% for 50 bond lengths, and 1% high and 13% for 53 coordination numbers. No formation energy or thermal conductivity was compared.", "properties": {"density": {"bar": "met", "least_change_taken_as_resolved": "12%"}, "Young's modulus": {"bar": "missed, with an error in a change of 21% (23% among films), against a bar of 11% and 64% for predicting no change", "least_change_taken_as_resolved": "26%"}, "refractive index": {"bar": "missed, with an error in a change of 4.1% among films, against a bar of 3.5% and 19% for predicting no change", "least_change_taken_as_resolved": "7%"}, "dielectric constant κ": {"bar": "missed, with an error in a change of 37% (45% among films), against a bar of 15% and 90% for predicting no change", "least_change_taken_as_resolved": "57%"}, "Tauc gap": {"bar": "missed, with an error in a change of 23%, against a bar of 9% and 39% for predicting no change", "least_change_taken_as_resolved": "26%"}, "mean bond length": {"bar": "missed, with an error in a change of 2.7% among films, against a bar of 2% and 22% for predicting no change", "least_change_taken_as_resolved": "4%"}, "mean coordination number": {"bar": "missed, with an error in a change of 13% (15% among films), against a bar of 10% and 69% for predicting no change", "least_change_taken_as_resolved": "17%"}}}, "atoms_in_the_cell": {"Al": 10, "Hf": 15, "O": 65, "Ta": 8}, "density_g_per_cm3": 7.756, "youngs_modulus_gpa": 148.334, "mean_coordination": 5.758, "mean_bond_length_angstrom": 2.007, "formation_energy_ev_per_atom": -3.392, "static_dielectric_constant": 15.232, "refractive_index": 2.026, "tauc_gap_ev": 4.943, "bulk_modulus_gpa": 117.562, "shear_modulus_gpa": 57.507, "electronic_dielectric_constant": 3.984, "hse06_gap_between_levels_at_gamma_ev": 4.917, "failures": [], "structure_from_the_learned_potential": {"cubic_cell_side_angstrom": 10.544, "positions_angstrom": {"Al": [[1.813, 6.717, 0.446], [6.666, 8.513, 8.732], [10.119, 9.856, 8.328], [2.529, 4.042, 2.253], [1.759, 1.644, 0.952], [1.534, 5.56, 8.391], [2.483, 6.573, 5.419], [8.808, 7.583, 6.249], [6.042, 0.124, 0.232], [4.347, 6.723, 7.235]], "Hf": [[8.613, 4.4, 7.187], [3.308, 3.539, 9.938], [1.156, 2.105, 7.945], [0.647, 9.552, 5.631], [5.348, 3.04, 7.193], [5.85, 5.435, 9.506], [0.109, 6.977, 3.408], [8.104, 1.33, 6.063], [9.717, 3.757, 1.434], [2.855, 2.015, 5.046], [4.518, 6.329, 1.92], [2.815, 9.688, 3.346], [0.116, 3.832, 4.572], [9.561, 0.622, 3.256], [5.85, 1.066, 3.56]], "O": [[8.644, 0.248, 7.623], [8.932, 5.85, 5.926], [3.713, 1.029, 3.408], [7.096, 7.884, 5.612], [2.18, 3.824, 8.146], [4.356, 0.0, 10.518], [1.186, 2.623, 5.956], [9.233, 8.123, 0.059], [4.014, 8.053, 2.997], [9.352, 5.431, 0.386], [4.862, 5.095, 7.74], [5.119, 3.229, 9.192], [6.22, 3.057, 3.553], [4.301, 6.228, 5.293], [4.431, 8.294, 6.27], [3.242, 7.837, 0.181], [5.114, 9.873, 4.684], [0.804, 7.924, 1.641], [7.722, 0.621, 4.171], [10.183, 8.516, 7.138], [7.751, 5.185, 8.914], [0.721, 6.926, 9.547], [1.038, 3.446, 1.036], [0.958, 9.437, 9.672], [6.579, 4.356, 5.996], [2.423, 5.37, 9.931], [9.863, 2.715, 8.34], [4.073, 4.649, 3.038], [10.136, 5.041, 3.008], [1.893, 8.049, 4.594], [2.154, 10.274, 1.252], [2.596, 10.451, 5.355], [10.274, 5.344, 8.081], [6.674, 1.112, 9.537], [6.354, 0.704, 1.791], [9.47, 0.101, 9.862], [1.824, 3.135, 3.621], [1.145, 5.607, 4.857], [7.414, 2.645, 7.682], [3.717, 1.547, 7.045], [4.179, 3.485, 5.442], [8.933, 9.713, 1.927], [6.0, 6.202, 3.477], [9.897, 0.508, 5.256], [0.791, 10.062, 3.455], [0.831, 0.19, 7.407], [2.322, 5.842, 1.925], [6.788, 9.105, 10.415], [8.515, 2.672, 0.273], [6.557, 8.651, 2.941], [6.386, 6.698, 0.782], [9.625, 2.616, 3.17], [8.801, 7.086, 2.52], [9.099, 3.085, 5.699], [0.114, 0.989, 1.401], [4.603, 4.932, 0.445], [8.136, 7.655, 8.196], [2.096, 1.654, 9.724], [9.789, 8.161, 4.767], [5.385, 7.27, 8.665], [2.52, 6.534, 7.212], [5.956, 1.331, 5.97], [6.027, 9.807, 7.707], [3.365, 9.614, 8.132], [3.241, 2.684, 1.258]], "Ta": [[8.391, 1.629, 9.272], [5.505, 4.535, 4.412], [0.04, 9.615, 0.847], [2.955, 9.535, 9.957], [9.379, 6.544, 9.456], [4.579, 10.257, 6.684], [7.623, 8.065, 1.541], [5.587, 7.925, 4.579]]}}, "structure_relaxed_by_dft": {"cubic_cell_side_angstrom": 10.518, "positions_angstrom": {"Al": [[1.789, 6.706, 0.446], [6.661, 8.498, 8.686], [10.096, 9.816, 8.325], [2.507, 4.038, 2.257], [1.757, 1.642, 0.965], [1.529, 5.55, 8.369], [2.49, 6.568, 5.401], [8.815, 7.529, 6.206], [6.047, 0.124, 0.231], [4.343, 6.72, 7.219]], "Hf": [[8.57, 4.373, 7.157], [3.297, 3.537, 9.921], [1.161, 2.093, 7.927], [0.645, 9.536, 5.628], [5.321, 3.045, 7.183], [5.832, 5.416, 9.49], [0.137, 6.949, 3.395], [8.071, 1.294, 6.06], [9.686, 3.744, 1.442], [2.83, 2.031, 5.028], [4.491, 6.326, 1.904], [2.801, 9.663, 3.339], [0.078, 3.839, 4.583], [9.517, 0.621, 3.256], [5.827, 1.073, 3.529]], "O": [[8.625, 0.222, 7.623], [8.975, 5.789, 5.85], [3.701, 1.037, 3.398], [7.099, 7.83, 5.589], [2.181, 3.813, 8.127], [4.358, 10.496, 0.036], [1.161, 2.622, 5.948], [9.225, 8.098, 0.049], [4.008, 8.038, 2.991], [9.34, 5.412, 0.38], [4.826, 5.085, 7.73], [5.126, 3.236, 9.183], [6.225, 3.056, 3.545], [4.31, 6.221, 5.281], [4.419, 8.284, 6.242], [3.241, 7.803, 0.197], [5.104, 9.859, 4.662], [0.812, 7.902, 1.629], [7.685, 0.609, 4.168], [10.166, 8.475, 7.129], [7.731, 5.161, 8.885], [0.729, 6.923, 9.493], [1.033, 3.426, 1.034], [0.966, 9.416, 9.657], [6.567, 4.365, 6.0], [2.383, 5.345, 9.926], [9.837, 2.709, 8.32], [4.056, 4.649, 3.03], [10.114, 5.029, 2.991], [1.901, 8.04, 4.574], [2.14, 10.247, 1.263], [2.587, 10.434, 5.347], [10.251, 5.32, 8.043], [6.633, 1.107, 9.49], [6.39, 0.728, 1.773], [9.45, 0.105, 9.855], [1.796, 3.135, 3.617], [1.168, 5.598, 4.826], [7.387, 2.619, 7.655], [3.676, 1.567, 7.034], [4.162, 3.491, 5.424], [8.896, 9.695, 1.914], [5.989, 6.188, 3.45], [9.86, 0.502, 5.251], [0.78, 10.041, 3.445], [0.827, 0.179, 7.396], [2.287, 5.834, 1.937], [6.792, 9.084, 10.372], [8.475, 2.657, 0.289], [6.534, 8.637, 2.921], [6.374, 6.668, 0.774], [9.593, 2.614, 3.183], [8.796, 7.08, 2.527], [9.05, 3.047, 5.693], [0.109, 0.996, 1.414], [4.558, 4.933, 0.435], [8.116, 7.612, 8.158], [2.098, 1.624, 9.71], [9.784, 8.147, 4.754], [5.378, 7.258, 8.638], [2.519, 6.523, 7.191], [5.904, 1.331, 5.954], [6.029, 9.779, 7.652], [3.38, 9.603, 8.124], [3.24, 2.684, 1.268]], "Ta": [[8.363, 1.626, 9.252], [5.494, 4.533, 4.399], [0.039, 9.6, 0.857], [2.957, 9.513, 9.943], [9.36, 6.518, 9.413], [4.569, 10.257, 6.644], [7.616, 8.041, 1.529], [5.578, 7.905, 4.56]]}}, "run_times": ["melt and quench on the learned potential PET-MAD-S 1.6 (with VASP's single points, to correct its pressure), 6 runs (98 to 101 atoms): 3,065 to 8,413 s each on 4 vCPUs (AMD EPYC, Intel Xeon).", "r²SCAN+rVV10 relaxation in VASP, 6 runs (98 to 101 atoms): 312 to 864 s each on 16 vCPUs (AMD EPYC).", "r²SCAN response to a field in VASP, 4 runs (98 to 101 atoms): 1,242 to 1,952 s each on 16 vCPUs (AMD EPYC).", "r²SCAN+rVV10 force constants in VASP, 4 runs (98 to 101 atoms): 544 to 1,030 s each on 16 vCPUs (AMD EPYC).", "r²SCAN+rVV10 elastic constants in VASP, 5 runs (98 to 101 atoms): 541 to 1,016 s each on 16 vCPUs (AMD EPYC, Intel Xeon).", "HSE06 levels in VASP, 4 runs (98 to 101 atoms): 132 to 184 s each on 16 vCPUs (AMD EPYC, Intel Xeon).", "r²SCAN optical spectrum in VASP, 4 runs (98 to 101 atoms): 437 to 1,141 s each on 16 vCPUs (AMD EPYC).", "r²SCAN+rVV10 elastic constants in VASP, with no result: 880 s on 16 vCPUs (AMD EPYC)."]}